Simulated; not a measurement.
{"film": "amorphous In–Ga–Zn oxide (In:Ga:Zn = 2:2:1)", "defect": "one added H", "method": "Plane-wave PAW DFT in VASP 6.6.1, with the potentials In_d, Ga_d_GW, Zn, O and H, at 450 eV, in a periodic amorphous cell of about 72 metal atoms, made self-consistent at the one k-point (¼, ¼, ¼). Each run begins with a rough one in PBEsol, which in a charged cell gives a BRMIX warning, as it starts from neutral atoms. Every run is a single point at a structure that r²SCAN relaxed in our DFT code, in a cell that a learned potential had quenched. A defect's structure is a minimum from a search about one site. It needn't be the lowest there, nor its charge the stable one. The cell has one defect for about 100 O, and a uniform background cancels any charge. Its O are matched to the perfect film's by the least movement, which also names any vacant site, and a distance from the defect is from the nearest of that site and its H. r²SCAN and LAK are meta-GGAs, and HSE06 is a screened hybrid. A shift is a core electron's binding energy, as XPS sees it, less its element's mean in the perfect cell. An initial-state shift has no hole, and is that of the depth of r²SCAN's 1s level, for the metals too. A shift with the hole comes from the cost in total energy of taking an electron from one atom's O 1s, In 3d, Ga 2p or Zn 2p shell and out of the cell, while the valence electrons relax, without spin, and the atoms and the other core electrons are held. That cost less the 1s level's depth is set against its mean over eight O, or two atoms of that metal, drawn at random from the perfect cell, and the difference is added to the initial-state shift. A defect's cell is aligned with the perfect one on the levels of the half of the atoms that lie furthest from the defect. The atoms described are any hydroxyl's O, the nearest metal to any H on metal and, where electrons are trapped, the nearby metal or pair of metals whose spheres gain most s electrons in r²SCAN. Beside an H, those must also match the metals that hold the electrons in our DFT code. If that leaves no O or no metal, the most changed one is added, which is that within 4 Å whose 1s level the defect moves most, up or down. In, Ga and Zn count as bonded to O within 2.65, 2.35 and 2.5 Å, and to H within 2.45, 2.2 and 2.25, and H to O within 1.3.", "film's_making": "The film is modelled by 8 cubic, periodic and stoichiometric cells of 168 atoms, with no surface and no hydrogen of their own. A learned potential cooled each from a melt, at 10 K/ps from 1,900 to 700 K, at no pressure. r²SCAN relaxed the cells to zero pressure, though a cube keeps a shear stress of about 1 GPa, and aged them: it put a vacancy (neutral, and +2) or a proton at each O, or a hydride beside each metal atom, relaxed, undid that and relaxed again, and kept any form that was over 0.04 eV lower with no O–O or metal–metal bond. A wider search can still find lower ones. A sputtered or ALD film isn't made so, and its structure may differ.", "known_errors": "An initial-state shift can have the wrong sign beside a defect: in our first 450 or so defects, r²SCAN's hole added 0.4 to 1.0 eV at a hydroxyl, and took 0.3 to 1.0 eV from a metal with trapped electrons, 0.2 ± 0.1 from a hydride's metal and 0.1 ± 0.2 from an O beside a vacancy. Beside a charged defect that was alone, with no free carriers, the shifts would be roughly 0.2 eV higher for each positive charge and lower for each negative one, which can be 100% of them, and that isn't added. The few drawn atoms leave the zero of the shifts with a hole unsure by about 0.04 eV, or 8% of a shift of 0.5 eV. In five defects' cells, a cutoff of 600 eV or four k-points moved r²SCAN's shifts by at most 0.01 eV, or 2% of their mean size. Between gases, such shifts were within about 5% of those of PySCF with all electrons, though each metal had only two or three gases. No larger cell was tried, and no second code has repeated a film.", "lab_check": "Against hydroxyls' measured O 1s shifts in eight crystalline hydroxides and oxyhydroxides, r²SCAN's were 14% (0.16 eV) off on average, mostly too small, which passes our bar of 25%. LAK's and HSE06's were 12% off. In amorphous InGaZnO₄, ZnGa₂O₄ and ZnAl₂O₄, seven separations of O 1s from a metal's line, less the same in that metal's own oxide, were 92% (0.23 eV) off in r²SCAN, which misses that bar, though the sources themselves scatter by 0.1 to 0.3 eV. The shifts of metal–metal bonds in GaSe and InSe had the right sign and were 33% too small, but are too few for a test. No shift at a vacancy or a hydride was checked.", "series": "XPS shifts: added H atoms in amorphous In–Ga–Zn oxide (In:Ga:Zn = 2:2:1)", "cell": {"name": "cell 7, site 144", "atoms_with_no_defect": "In28 Ga28 Zn14 O98", "side_Å": 12.85, "film's_density_g/cm³": 5.88}, "charge": "−1", "hydrogen_is": "H on metal", "atoms_within_4_Å_of_the_defect_or_described_below,_by_their_numbers_in_this_cell,_xyz_in_Å": "H 168: 0.00 0.00 0.00; In 22: -0.87 -1.36 0.99; In 4: 1.84 -0.56 -0.68; In 5: -1.10 0.24 -1.92; O 110: 0.89 -0.02 -2.37; O 144: 0.44 -2.50 -0.58; O 80: -1.58 2.02 -0.54; O 127: -1.68 0.37 2.02; O 78: 2.38 -0.19 1.26; O 152: -2.51 -0.77 -0.65; Zn 69: -2.80 0.79 0.48; O 125: 0.38 -1.85 2.63; Ga 49: -0.86 3.00 0.86; O 97: 0.06 2.46 2.38; Ga 40: 2.39 -1.55 2.46; O 76: -1.61 -1.61 -3.00; O 153: 3.69 0.65 -1.00; O 160: -1.99 -3.15 1.19; O 98: 2.61 2.82 0.75; Ga 44: -1.20 1.51 3.46", "about_this_form": ["The perfect film here is a lower form of the cell, to which the search for this defect led, though the drawn atoms are the first form's.", "This form came from a search for H on metal, which usually isn't the lowest at this charge: in r²SCAN a hydroxyl beside a metal–metal bond is often lower."], "atoms": [{"line": "O 1s of atom 144", "is": "the most changed O within 4 Å", "neighbours_(and_how_many_O_each_metal_has)": "In at 2.15 Å (6 O), In at 2.21 Å (5 O), In at 2.34 Å (5 O), In at 2.40 Å (5 O)", "from_the_defect_Å": 2.6, "in_the_perfect_film": "In at 2.22 Å (5 O), In at 2.23 Å (6 O), In at 2.29 Å (5 O), In at 2.44 Å (6 O)", "moved_from_there_Å": 0.19, "initial-state_shift_in_r²SCAN_eV": -0.06, "of_which_the_change_from_the_perfect_film_eV": -0.5, "shift_with_the_hole_eV": {"r²SCAN": -0.44, "LAK": -0.43, "HSE06": -0.45}}, {"line": "In 3d of atom 22", "is": "the nearest metal to an H on metal", "neighbours": "O at 2.11, 2.12, 2.17, 2.34 and 2.39 Å; H at 1.89 Å; nearest metal Zn at 2.94 Å", "from_the_defect_Å": 1.89, "in_the_perfect_film": "O at 2.09, 2.10, 2.11, 2.22 and 2.28 Å; nearest metal Zn at 2.97 Å", "moved_from_there_Å": 0.15, "initial-state_shift_in_r²SCAN_eV": 0.08, "of_which_the_change_from_the_perfect_film_eV": -0.18, "shift_with_the_hole_eV": {"r²SCAN": -0.13, "LAK": -0.12, "HSE06": -0.14}}], "other_atoms_within_4_Å": {"columns": "the atom (and its neighbours), its distance from the defect in Å, its initial-state shift in r²SCAN, and the change in that from the perfect film, in eV", "rows": ["In 4 (5 O and 1 H, was 5 O) 2.04 -0.22 -0.16", "In 5 (5 O and 1 H, was 5 O) 2.22 0.07 -0.14", "O 110 (In2Zn) 2.53 -0.39 -0.46", "O 80 (InGaZn2) 2.63 0.24 -0.13", "O 127 (InGaZn) 2.65 -0.68 -0.29", "O 78 (In2Ga) 2.70 -0.32 -0.35", "O 152 (In3Zn) 2.71 0.09 -0.37", "Zn 69 (4 O) 2.95 -0.12 -0.16", "O 125 (InGa2Zn) 3.23 -0.15 -0.06", "Ga 49 (4 O) 3.24 -0.26 -0.03", "O 97 (InGa2) 3.42 -0.21 0.00", "Ga 40 (5 O) 3.77 -0.47 -0.08", "O 76 (In4) 3.77 0.00 -0.20", "O 153 (In3Ga) 3.87 -0.02 -0.11", "O 160 (In2Ga) 3.91 0.37 -0.04", "O 98 (In3) 3.91 -0.34 0.01", "Ga 44 (5 O) 3.96 0.32 -0.09"]}, "initial-state_shifts_in_r²SCAN_of_the_cell's_98_O": {"mean_change_from_the_perfect_film_of_the_12_within_4_Å_eV": -0.21, "greatest_eV": {"here": 1.07, "at_the_same_sites_in_the_perfect_film": 1.12}, "number_over_+0.8_eV": {"here": 2, "at_the_same_sites_in_the_perfect_film": 3}}, "rough_addition_to_the_shifts_beside_the_defect_if_it_were_alone,_with_no_background_or_free_carriers,_as_a_point_charge_in_the_film's_calculated_static_permittivity_eV": -0.21, "mean_seconds_for_one_hole_on_16_vCPUs,_with_the_last_two_starting_from_r²SCAN's_orbitals": {"the start in PBEsol": 248, "r²SCAN": 460, "LAK": 519, "HSE06": 2936}, "run_times": ["r²SCAN ground state, with core levels and field gradients, in VASP, 2 runs (168 to 169 atoms): 727 to 1,008 s each on 16 vCPUs (AMD EPYC, Intel Xeon).", "single points with a core hole in r²SCAN, then LAK, then HSE06, in VASP, 2 runs (169 atoms): 4,010 to 4,321 s each on 16 vCPUs (Intel Xeon).", "LAK ground state, with core levels and field gradients, in VASP (169 atoms): 871 s on 16 vCPUs (AMD EPYC).", "HSE06 ground state, with core levels and field gradients, in VASP (169 atoms): 4,717 s on 16 vCPUs (AMD EPYC)."]}